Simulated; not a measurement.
{"formula": "HfZr3Se6", "space_group": "C2/m", "property": "relaxed structure and formation energy", "method": {"name": "r²SCAN", "program": "our DFT code", "known_error": "On compounds other than oxides and halides in our tests, it missed measured formation enthalpies by 0.06 eV per atom and volumes by 1.6% on average. Its competing phases and elements may have used any of our builds. Put on one zero, their energies agreed within 0.13 meV per atom in nine of ten, but about one magnetic run in fifty ended in another state."}, "notes": ["A learned potential took the relaxation's first steps, and DFT finished it. No distortion of lower symmetry was looked for, except any that an order of spins or orbitals brings, so the crystal may be unstable against one.", "The values with spin–orbit coupling rest on a further run, with no atom moved. All the others leave it out.", "The hull is built from a list of measured and predicted phases of these elements, in the same method. Most of those were relaxed by a learned potential and then loosely by DFT, which in a few left the potential's cell as it was.", "In our tests the cohesive energies of 22 transition metals missed by 0.4 eV per atom on average, and a compound carries its elements' errors in proportion.", "The states at the Fermi level are averaged over about 0.1 eV.", "A label such as Zr1 counts that element's sites, in the structure's order.", "The formation energy is relative to hcp Hf, ω-Zr (lower in r²SCAN than its usual form) and trigonal Se.", "Our list of phases has no other structure of this formula, so none was compared."], "structure": {"cell": {"a": 6.523, "b": 11.308, "c": 6.618, "beta": 108.9}, "sites": [["Hf", "2a", 0, 0, 0], ["Zr", "2d", 0, 0.5, 0.5], ["Zr", "4g", 0, 0.328, 0], ["Se", "4i", 0.242, 0, 0.7487], ["Se", "8j", 0.246, 0.1681, 0.2625]], "relaxed_in": "r²SCAN", "before_relaxation": {"source": "a calculated one, made by putting other elements into a structure from the Materials Project or the Crystallography Open Database and relaxing it with the learned potential PET-OMat", "space_group": "C2/m", "cell": {"a": 6.518, "b": 11.308, "c": 6.657, "beta": 109.05}, "sites": [["Hf", "2a", 0, 0, 0], ["Zr", "2d", 0, 0.5, 0.5], ["Zr", "4g", 0, 0.3298, 0], ["Se", "4i", 0.2365, 0, 0.7435], ["Se", "8j", 0.2465, 0.1694, 0.2639]]}}, "values": {"formation_energy_eV_per_atom": -1.545, "energy_above_hull_meV_per_atom": 27, "cohesive_energy_eV_per_atom": 5.41, "band_gap_eV": 0.0, "states_at_fermi_level_per_eV_per_atom": 0.49, "unenhanced_sommerfeld_coefficient_mJ_per_K2_per_mol_of_atoms": 1.15, "density_g_per_cm3": 6.66, "volume_Å3_per_atom": 23.09, "magnetic_order": "none", "formation_energy_with_spin_orbit_eV_per_atom": -1.543, "band_gap_with_spin_orbit_eV": 0.0, "states_at_fermi_level_with_spin_orbit_per_eV_per_atom": 0.48, "dimensions_of_bonding": 3, "is_polar": false, "nearest_neighbours_Å": {"Hf–Se": 2.64, "Zr–Se": 2.66}, "neighbours": {"Hf": "6 Se (2 at 2.64 and 4 at 2.72 Å) [HfSe₆ octahedron, angles 87 to 93°]", "Zr1": "6 Se (4 at 2.67 and 2 at 2.71 Å) [ZrSe₆ octahedron]", "Zr2": "6 Se (2 at 2.66, 2 at 2.75 and 2 at 2.76 Å) [ZrSe₆ octahedron, angles 88 to 94°]", "Se1": "1 Hf at 2.64 Å and 3 Zr (1 at 2.71 and 2 at 2.75 Å)", "Se2": "3 Zr (1 at 2.66, 1 at 2.67 and 1 at 2.76 Å) and 1 Hf at 2.72 Å"}, "shortest_distances_of_other_pairs_Å": {"Zr–Zr": 3.71, "Hf–Zr": 3.71}, "lowest_mixture_of_other_formulas": [{"formula": "Zr2Se3", "space_group": "Cc", "share_of_atoms": 0.5, "formation_energy_eV_per_atom": -1.59, "structure_is_by_analogy": true}, {"formula": "HfSe2", "space_group": "P-3m1", "share_of_atoms": 0.3, "formation_energy_eV_per_atom": -1.554, "structure_is_from": "the Materials Project"}, {"formula": "ZrSe", "space_group": "P-6m2", "share_of_atoms": 0.2, "formation_energy_eV_per_atom": -1.554, "structure_is_from": "the Materials Project"}], "energy_above_that_mixture_meV_per_atom": 27}, "repeats": [{"of": "relaxation and ground state", "report": ["VASP relaxed HfZr₃Se₆ again in r²SCAN, from our DFT code's structure but with its own starting spins, with VASP's own PAW files and energies of the elements. Our DFT code's values are in brackets.", "It has space group C2/m, with a = 6.521 Å (6.523 Å), b = 11.303 Å (11.308 Å), c = 6.626 Å (6.618 Å), β = 108.88° (108.90°), and no atom shifted by more than 0.009 Å within the cell.", "Formation energy: −1.549 eV per atom (−1.545).", "Volume: 23.11 Å³ per atom (23.09).", "Gap: 0.00 eV (0.00)."], "run_times": {"this_calculation": ["The learned potential PET-OMat, finite-difference Hessian to precondition DFT's relaxation (10 atoms): 9 s on 4 vCPUs (AMD EPYC)."]}}], "notes_on_the_results": {"notes": ["Through its 6 Se, Hf shares edges with 8 Zr, and corners with 2 Zr. Through its 6 Se, Zr1 shares edges with 2 Hf and 4 Zr, and corners with 2 Hf and 4 Zr (Zr–Se–Zr 175°). Through its 6 Se, Zr2 shares edges with 3 Hf and 5 Zr, and corners with 2 Zr (Zr–Se–Zr 175°).", "No lower state came from starting with parallel or opposed spins."]}, "run_times": {"relaxation_and_ground_state": ["The learned potential PET-MAD, first guess at the structure, which DFT may not use (10 atoms): 13 s on 4 vCPUs (AMD EPYC).", "Our DFT code, r²SCAN single point, 9 runs: from 9 s (10 atoms, 36 k-points, spin-polarised) to 2.2 min (20 atoms, 80 k-points, spin-polarised, light settings) on 4 vCPUs, summing to 5.8 min.", "Our DFT code, r²SCAN single point, 2 runs (10 atoms): 8 s (160 k-points, spin-polarised, light settings) and 16 s (448 k-points) on 16 vCPUs (AMD EPYC).", "Our DFT code, r²SCAN relaxation (10 atoms, 192 k-points, 6 steps): 77 s on 4 vCPUs (Intel Xeon Platinum 8259CL).", "Our DFT code, r²SCAN single point with band energies (10 atoms, 192 k-points, bands at 282 k-points): 38 s on 4 vCPUs (AMD EPYC 9R45).", "Our DFT code, r²SCAN single point with density of states (10 atoms, 100 k-points, 800-point k-mesh for the density of states): 44 s on 4 vCPUs (Intel Xeon Platinum 8124M).", "Our DFT code, r²SCAN+SOC single point with density of states (10 atoms, 100 k-points, 800-point k-mesh for the density of states): 4 s on one H100 GPU.", "Together these used 41 vCPU-minutes and 4 s of an H100."]}}